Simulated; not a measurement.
{"formula": "Sc6PdIn5", "space_group": "Cmmm", "property": "altermagnetism and spin splitting", "method": {"name": "r²SCAN", "program": "dft", "known_error": "Its classing of a given order agreed with a second analysis for all 137 antiferromagnets in our tests, so it is as sure as the calculated order and structure."}, "caution": "The crystal's structure or ground state is in some doubt; see the notes after the results.", "structure": {"cell": {"a": 4.528, "b": 13.628, "c": 8.36}, "sites": [["Sc", "4k", 0, 0, 0.2402], ["Sc", "8n", 0, 0.3352, 0.2433], ["Pd", "2b", 0.5, 0, 0], ["In", "2c", 0.5, 0, 0.5], ["In", "4i", 0, 0.1613, 0], ["In", "4j", 0, 0.1669, 0.5]], "relaxed_in": "r²SCAN", "starting_structure": "a calculated one from the Alexandria database"}, "values": {"is_altermagnet": false, "largest_spin_moment_within_a_sphere_μB": 0.26}, "ground_state": {"method": "r²SCAN", "program": "dft", "energy_above_hull_meV_per_atom": 60, "magnetic_order": "antiferromagnetic", "kind_of_order_is_decided_in_this_method": false}, "notes_on_the_results": {"notes": ["In the calculated order, spins are parallel out to 3.24 Å, and opposed in all of the Sc1–Sc1 pairs at 4.02 Å and in all of the Sc2–Sc2 pairs at 4.07 Å. An element's sites are numbered as they come in the structure. The real crystal's pattern can be another.", "It isn't an altermagnet, since an inversion takes one spin's atoms to the other's, which makes the two spins' bands the same at every k-point. None of the orders that were searched is one.", "The remaining notes are on the crystal's structure and ground state.", "The magnetic order is undecided, since the lowest states are too close to rank with confidence. DFT often gives a metal weak moments that the real one lacks, so this one's may not be real."]}}